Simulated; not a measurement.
{"formula": "FeNi12In3", "space_group": "P4/mmm", "property": "magnetocrystalline anisotropy and orbital moments", "method": {"name": "r²SCAN with spin–orbit coupling, in the projected form, by second variation, summed by tetrahedra", "program": "dft", "known_error": "On 20 ferromagnetic metals in our tests, given their measured structures and orders, it had the measured easy direction for 16 and the anisotropy constant within a factor of two for 10, but another order can reverse its sign. r²SCAN has no unique form for spins that can tilt. On 60 random magnets with small cells, in the DFT code but with smearing, older PAW data and coarser k-meshes, the spin–orbit part in its multicollinear form, which we trust less, differed from the projected form's by a median of 21%, and had the other sign for 6. In the projected form, second variation came within 10% of self-consistent runs for 56 of the 58 of those that had both."}, "notes": ["The anisotropy is for 0 K, and includes the dipolar energy. We haven't tested the orbital moments against measurements.", "An element's sites are numbered as they come in the structure.", "The remaining notes are on the crystal's structure and ground state.", "r²SCAN puts the magnetic metals Cr, Fe and Co too low in energy beside many of their compounds, so one that has been made can seem unstable, most of all where that element is among its competing phases.", "r²SCAN can give a metal moments that are too large, or that the real one lacks, and can choose the wrong order."], "caution": "Some of these results are doubtful; see the notes after them.", "structure": {"cell": {"a": 3.661, "c": 14.57}, "sites": [["Ni", "1a", 0, 0, 0], ["Ni", "1b", 0, 0, 0.5], ["Ni", "2g", 0, 0, 0.2439], ["Ni", "4i", 0, 0.5, 0.1124], ["Ni", "4i", 0, 0.5, 0.3714], ["Fe", "1c", 0.5, 0.5, 0], ["In", "1d", 0.5, 0.5, 0.5], ["In", "2h", 0.5, 0.5, 0.2428]], "relaxed_in": "r²SCAN", "starting_structure": "a guess, made by putting other elements into a known structure and scaling its cell"}, "values": {"anisotropy_constant_MJ_per_m3": -0.088, "anisotropy_energy_meV_per_magnetic_atom": -0.018, "easy_plane_at_right_angles_to": "c", "direction_is_clear_of_the_k_point_error": true, "field_that_turns_it_out_of_the_plane_T": 0.44, "spin_magnetisation_T": 0.51, "orbital_moments_μB": {"spins along c": {"Ni1": 0.045, "Ni2": 0.021, "Ni3": 0.017, "Ni4": 0.041, "Ni5": 0.027, "Fe": 0.052}, "spins along a": {"Ni1": 0.041, "Ni2": 0.028, "Ni3": 0.028, "Ni4": 0.037, "Ni5": 0.026, "Fe": 0.049}}}, "ground_state": {"method": "r²SCAN", "program": "dft", "energy_above_hull_meV_per_atom": 56, "magnetic_order": "ferromagnetic"}, "notes_on_the_results": {"notes": ["Spin–orbit coupling is added to the collinear state by second variation. In r²SCAN the spin moments within atomic spheres are Ni1 0.77, Ni2 0.41, Ni3 0.37, Ni4 0.67, Ni5 0.40, Fe 3.20 μB. The magnetic atoms are taken to be those of Ni1, Ni4 and Fe.", "The spins lie in the plane at right angles to c. Along c they cost 0.0180 meV per magnetic atom more, so K = −0.088 MJ/m³, to within about 0.023 from the k-points and how they are summed.", "In meV per magnetic atom, the energy along a less that along c is made of −0.0012 from spin–orbit coupling in second variation with smearing, −0.0003 from removing the smearing and −0.0165 from the dipolar fields between the atoms (without a sample's shape). Half the change in each element's spin–orbit energy is Ni −0.0061, Fe +0.0076, In −0.0022. That splits what two elements cause together equally between them, and would add up to the first part if second order were exact.", "Orbital moments are means over a site's atoms, projected on orthogonalised (Löwdin) atomic orbitals, in second variation, and positive where parallel to the atom's spin.", "As a magnet it has no easy axis, and so no magnetic hardness.", "The elements' parts nearly cancel, so second variation may be far off a self-consistent result.", "The dipolar part is summed over the spin density of the run without spin–orbit coupling. It leaves out each atom's field on itself, taking an atom to be all the points that lie nearest to it. With touching spheres as the atoms, it would be −0.0164 meV per magnetic atom, in place of −0.0165.", "In its projected form, r²SCAN sees the spin density only along the direction that is being tested, so a tilt of the spins away from that direction has no exchange field.", "The finest k-mesh has 1,600 points. The directions' energies are summed on it by tetrahedra, which have no smearing but converge more slowly with the k-mesh. The density, the spin and orbital moments and the elements' shares have a Gaussian smearing of 0.1 eV. The PAW data and the cutoff, of 561 eV, are the defaults of the DFT code."]}, "run_times": {"this_property": ["r²SCAN single point (16 atoms, 200 k-points, spin-polarised): 29 s on 8 vCPUs (Intel Xeon).", "NumPy and SciPy, dipolar sum over the spin density: 7 s on 8 vCPUs (Intel Xeon).", "r²SCAN single point with force-theorem magnetic anisotropy, continued from the converged state (16 atoms, 200 k-points, 1,600-point k-mesh for the non-self-consistent bands, spin-polarised): 6.8 min on 8 vCPUs (Intel Xeon).", "Together these used 60 vCPU-minutes."]}}